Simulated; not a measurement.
{"formula": "V5WAl2", "space_group": "P-4m2", "property": "magnetocrystalline anisotropy and orbital moments", "method": {"name": "r²SCAN with spin–orbit coupling, in the projected form, by second variation, summed by tetrahedra", "program": "dft", "known_error": "On 20 ferromagnetic metals in our tests, given their measured structures and orders, it had the measured easy direction for 16 and the anisotropy constant within a factor of two for 10, but another order can reverse its sign. r²SCAN has no unique form for spins that can tilt. On 60 random magnets with small cells, in the DFT code but with smearing, older PAW data and coarser k-meshes, the spin–orbit part in its multicollinear form, which we trust less, differed from the projected form's by a median of 21%, and had the other sign for 6. In the projected form, second variation came within 10% of self-consistent runs for 56 of the 58 of those that had both."}, "notes": ["With so heavy an element, second variation can be a third off a self-consistent result.", "The anisotropy is for 0 K, and includes the dipolar energy. We haven't tested the orbital moments against measurements.", "The remaining notes are on the crystal's structure and ground state.", "r²SCAN can give a metal moments that are too large, or that the real one lacks, and can choose the wrong order."], "structure": {"cell": {"a": 4.753, "c": 4.965}, "sites": [["V", "1a", 0, 0, 0], ["V", "4k", 0.2384, 0.5, 0.2616], ["W", "1d", 0, 0, 0.5], ["Al", "2g", 0, 0.5, 0.7599]], "relaxed_in": "r²SCAN", "starting_structure": "a calculated one from the Open Quantum Materials Database"}, "values": {"anisotropy_constant_MJ_per_m3": -0.18, "anisotropy_energy_meV_per_magnetic_atom": -0.12, "easy_plane_at_right_angles_to": "c", "direction_is_clear_of_the_k_point_error": true, "orbital_moments_μB": {"spins along c": {"V1": 0.0, "W": 0.004}, "spins along a": {"V1": -0.036, "W": 0.0}}}, "ground_state": {"method": "r²SCAN", "program": "dft", "energy_above_hull_meV_per_atom": 84, "magnetic_order": "antiferromagnetic"}, "notes_on_the_results": {"notes": ["In the calculated order, spins are opposed in all of the V1–V1 pairs at 4.75 Å and in none at 4.96 Å. An element's sites are numbered as they come in the structure. The real crystal's pattern can be another.", "Spin–orbit coupling is added to the collinear state by second variation. In r²SCAN the spin moments within atomic spheres are V1 ±0.74, W ±0.07 μB.", "The spins lie in the plane at right angles to c. Along c they cost 0.125 meV per magnetic atom more, so K = −0.178 MJ/m³, to within about 0.064 from the k-points and how they are summed.", "In meV per magnetic atom, the energy along a less that along c is made of −0.035 from spin–orbit coupling in second variation with smearing, −0.089 from removing the smearing and +0.000 from the dipolar fields between the atoms (without a sample's shape). Half the change in each element's spin–orbit energy is V −0.030, W −0.016, Al +0.000. That splits what two elements cause together equally between them, and would add up to the first part if second order were exact. The shares leave out what removing the smearing adds, so they are at best a rough guide to which element causes the anisotropy.", "Orbital moments are means over a site's atoms, projected on orthogonalised (Löwdin) atomic orbitals, in second variation, and positive where parallel to the atom's spin.", "The dipolar part is summed over the spin density of the run without spin–orbit coupling. It leaves out each atom's field on itself, taking an atom to be all the points that lie nearest to it. With touching spheres as the atoms, it would be −0.001 meV per magnetic atom, in place of +0.000.", "In its projected form, r²SCAN sees the spin density only along the direction that is being tested, so a tilt of the spins away from that direction has no exchange field.", "The finest k-mesh has 6,750 points. The directions' energies are summed on it by tetrahedra, which have no smearing but converge more slowly with the k-mesh. The density, the spin and orbital moments and the elements' shares have a Gaussian smearing of 0.1 eV. The PAW data and the cutoff, of 429 eV, are the defaults of the DFT code."]}, "run_times": {"this_property": ["r²SCAN single point (16 atoms, 250 k-points, spin-polarised): 47 s on 8 vCPUs (Intel Xeon).", "NumPy and SciPy, dipolar sum over the spin density: 9 s on 8 vCPUs (Intel Xeon).", "r²SCAN single point with force-theorem magnetic anisotropy, continued from the converged state, 2 runs (16 atoms, 250 k-points, spin-polarised): 8.3 min (2,000-point k-mesh for the non-self-consistent bands) and 19 min (6,750-point k-mesh for the non-self-consistent bands) on 8 vCPUs (Intel Xeon).", "Together these used 3.7 vCPU-hours."]}}